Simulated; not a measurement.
{"material": "amorphous Nd₀.₇Y₀.₃O₁.₅ on 4H-SiC", "family": "amorphous insulators on GaN and silicon carbide", "design": {"channel": "4H-SiC", "host": "Nd", "guest": "Y", "share": 0.3, "nitrogen": 0}, "what": "one periodic stack of amorphous Nd₀.₇Y₀.₃O₁.₅ and 4H-SiC(0001), with two interfaces", "formula": "Nd25Y11C120H24O66Si120", "method": "Quenched from the melt with the learned potential PET-MAD, and partly relaxed in r²SCAN (our DFT code) with the channel's inner planes held. The barriers use this stack's line-up, HSE06 edges for the channel, and dielectric-dependent PBE0 edges for the vibrating glass. The channel is two mirrored halves, whose backs are capped with hydrogen and face each other across a gap.", "check_against_measurements": {"summary": "Barriers for holes were compared with 18 photoemission values from three groups, mostly of simple oxides on GaN. A change of insulator within one group's values was 0.63 eV off, against 1.03 eV for predicting no change, but among the metal oxides alone it was hardly better than predicting no change. Barriers for electrons failed the same check (1.6 eV off, no better than no change), and oxynitrides, the interface's own dipole and the other properties are unchecked.", "properties": {"barrier for holes": {"bar": "missed, with an error in a change of 0.63 eV, where 0.5 was allowed and predicting no change gives 1.03", "least_change_taken_as_resolved": "0.65 eV"}}, "failed": {"barrier for electrons": "an error in a change of 1.63 eV, against a bar of 0.50 and 1.60 for predicting no change"}}, "known_limit": "Against 12 measured cases on GaN and SiC, ten of this method's conduction edges were within about 0.8 eV, as often high as low. MgO's was about 3 eV too low, and that of an oxide of Al and Ti 1.5 eV too high. So a change in the barrier for electrons between insulators was no better than predicting none. Where our DFT code holds a lanthanide's 4f shell in the core, it uses pslibrary's PAW files with an added f projector. That projector was set by agreement with VASP, so a repeat in VASP isn't wholly independent.", "caveats": ["The learned potential treated Nd as La. DFT has Nd with its 4f shell in the core, so the edges leave out any 4f levels.", "By our own rule, a cell is partly crystallised if its cations' strongest Bragg peak is over half a perfect crystal's. Glassy ones have 0.15 to 0.4 of it, and some lie between.", "The hybrid's gaps of these glasses can miss those of real films by about 2 eV either way. Silica's is 9.9 eV against a measured 8.9 (Afanas'ev and Stesmans, 2000), and MgO's barriers on GaN are 2.3 eV for holes and 0.1 for electrons, against a measured 1.2 and 2.8 (Supardan and colleagues, 2019)."], "caution": "Some of these results are doubtful; see the notes after them.", "quench_ps": 13.8, "partly_crystallised": false, "strongest_bragg_peak_of_the_cations": 0.324, "barriers_ev": {"electrons": -0.069, "holes": 2.0}, "r2scan_gap_at_one_k_point_ev": 1.428, "largest_force_left_ev_angstrom": 0.06, "structure_from_learned_potential": {"lattice_angstrom": [[9.228, 5.328, 0.0], [-9.228, 5.328, 0.0], [0.0, 0.0, 47.94]], "sites_fractional": [["Si", 0.0004, 0.5068, 0.5714], ["Si", 0.1656, 0.836, 0.5725], ["Si", 0.0002, 0.0051, 0.5729], ["Si", 0.1684, 0.3389, 0.5734], ["Si", 0.3364, 0.6708, 0.5714], ["Si", 0.3357, 0.1702, 0.5732], ["Si", 0.5033, 0.5026, 0.5712], ["Si", 0.6661, 0.8331, 0.5709], ["Si", 0.4993, 0.0036, 0.5733], ["Si", 0.6669, 0.3368, 0.5716], ["Si", 0.8325, 0.6699, 0.5667], ["Si", 0.8344, 0.172, 0.5734], ["C", 0.1681, 0.6708, 0.5584], ["C", 0.3328, 0.0028, 0.5591], ["C", 0.1681, 0.1708, 0.5598], ["C", 0.3344, 0.502, 0.5588], ["C", 0.5016, 0.8381, 0.5584], ["C", 0.5001, 0.3343, 0.5584], ["C", 0.666, 0.6687, 0.5566], ["C", 0.8339, 0.0038, 0.5592], ["C", 0.6672, 0.1693, 0.5594], ["C", 0.8329, 0.5019, 0.5574], ["C", 0.0011, 0.8389, 0.5586], ["C", 0.0014, 0.3379, 0.5594], ["Si", 0.1672, 0.6675, 0.5193], ["Si", 0.3334, 0.0006, 0.5197], ["Si", 0.167, 0.1676, 0.5199], ["Si", 0.333, 0.4998, 0.5195], ["Si", 0.5002, 0.8346, 0.5193], ["Si", 0.4995, 0.3328, 0.5193], ["Si", 0.6664, 0.6668, 0.5181], ["Si", 0.8335, 0.0011, 0.5196], ["Si", 0.6666, 0.1666, 0.5198], ["Si", 0.8331, 0.5, 0.5184], ["Si", 0.0004, 0.8346, 0.519], ["Si", 0.0004, 0.3339, 0.5197], ["C", 0.1667, 0.5, 0.5061], ["C", 0.3333, 0.8333, 0.5061], ["C", 0.1667, 1.0, 0.5061], ["C", 0.3333, 0.3333, 0.5061], ["C", 0.5, 0.6667, 0.5061], ["C", 0.5, 0.1667, 0.5061], ["C", 0.6667, 0.5, 0.5061], ["C", 0.8333, 0.8333, 0.5061], ["C", 0.6667, 1.0, 0.5061], ["C", 0.8333, 0.3333, 0.5061], ["C", 0.0, 0.6667, 0.5061], ["C", 0.0, 0.1667, 0.5061], ["Si", 0.1667, 0.5, 0.4666], ["Si", 0.3333, 0.8333, 0.4666], ["Si", 0.1667, 1.0, 0.4666], ["Si", 0.3333, 0.3333, 0.4666], ["Si", 0.5, 0.6667, 0.4666], ["Si", 0.5, 0.1667, 0.4666], ["Si", 0.6667, 0.5, 0.4666], ["Si", 0.8333, 0.8333, 0.4666], ["Si", 0.6667, 1.0, 0.4666], ["Si", 0.8333, 0.3333, 0.4666], ["Si", 0.0, 0.6667, 0.4666], ["Si", 0.0, 0.1667, 0.4666], ["C", 0.1667, 0.6667, 0.4534], ["C", 0.3333, 0.0, 0.4534], ["C", 0.1667, 0.1667, 0.4534], ["C", 0.3333, 0.5, 0.4534], ["C", 0.5, 0.8333, 0.4534], ["C", 0.5, 0.3333, 0.4534], ["C", 0.6667, 0.6667, 0.4534], ["C", 0.8333, 0.0, 0.4534], ["C", 0.6667, 0.1667, 0.4534], ["C", 0.8333, 0.5, 0.4534], ["C", 0.0, 0.8333, 0.4534], ["C", 0.0, 0.3333, 0.4534], ["Si", 0.1667, 0.6667, 0.4141], ["Si", 0.3333, 0.0, 0.4141], ["Si", 0.1667, 0.1667, 0.4141], ["Si", 0.3333, 0.5, 0.4141], ["Si", 0.5, 0.8333, 0.4141], ["Si", 0.5, 0.3333, 0.4141], ["Si", 0.6667, 0.6667, 0.4141], ["Si", 0.8333, 0.0, 0.4141], ["Si", 0.6667, 0.1667, 0.4141], ["Si", 0.8333, 0.5, 0.4141], ["Si", 0.0, 0.8333, 0.4141], ["Si", 0.0, 0.3333, 0.4141], ["C", 1.0, 0.5, 0.4011], ["C", 0.1667, 0.8333, 0.4011], ["C", 0.0, 0.0, 0.4011], ["C", 0.1667, 0.3333, 0.4011], ["C", 0.3333, 0.6667, 0.4011], ["C", 0.3333, 0.1667, 0.4011], ["C", 0.5, 0.5, 0.4011], ["C", 0.6667, 0.8333, 0.4011], ["C", 0.5, 1.0, 0.4011], ["C", 0.6667, 0.3333, 0.4011], ["C", 0.8333, 0.6667, 0.4011], ["C", 0.8333, 0.1667, 0.4011], ["Si", 1.0, 0.5, 0.3615], ["Si", 0.1667, 0.8333, 0.3615], ["Si", 0.0, 0.0, 0.3615], ["Si", 0.1667, 0.3333, 0.3615], ["Si", 0.3333, 0.6667, 0.3615], ["Si", 0.3333, 0.1667, 0.3615], ["Si", 0.5, 0.5, 0.3615], ["Si", 0.6667, 0.8333, 0.3615], ["Si", 0.5, 1.0, 0.3615], ["Si", 0.6667, 0.3333, 0.3615], ["Si", 0.8333, 0.6667, 0.3615], ["Si", 0.8333, 0.1667, 0.3615], ["C", 0.1667, 0.6667, 0.3484], ["C", 0.3333, 0.0, 0.3484], ["C", 0.1667, 0.1667, 0.3484], ["C", 0.3333, 0.5, 0.3484], ["C", 0.5, 0.8333, 0.3484], ["C", 0.5, 0.3333, 0.3484], ["C", 0.6667, 0.6667, 0.3484], ["C", 0.8333, 0.0, 0.3484], ["C", 0.6667, 0.1667, 0.3484], ["C", 0.8333, 0.5, 0.3484], ["C", 0.0, 0.8333, 0.3484], ["C", 0.0, 0.3333, 0.3484], ["H", 0.1667, 0.6667, 0.3261], ["H", 0.3333, 0.0, 0.3261], ["H", 0.1667, 0.1667, 0.3261], ["H", 0.3333, 0.5, 0.3261], ["H", 0.5, 0.8333, 0.3261], ["H", 0.5, 0.3333, 0.3261], ["H", 0.6667, 0.6667, 0.3261], ["H", 0.8333, 0.0, 0.3261], ["H", 0.6667, 0.1667, 0.3261], ["H", 0.8333, 0.5, 0.3261], ["H", 0.0, 0.8333, 0.3261], ["H", 0.0, 0.3333, 0.3261], ["Si", 0.0084, 0.4995, 0.0006], ["Si", 0.1709, 0.8306, 0.9996], ["Si", 0.9981, 0.9997, 0.9994], ["Si", 0.1652, 0.3286, 0.9993], ["Si", 0.3362, 0.6646, 0.9995], ["Si", 0.3243, 0.1599, 0.0005], ["Si", 0.4994, 0.493, 0.9985], ["Si", 0.6668, 0.8355, 0.9986], ["Si", 0.5033, 0.0141, 0.001], ["Si", 0.6756, 0.3352, 0.0015], ["Si", 0.8357, 0.6666, 0.9989], ["Si", 0.8342, 0.1674, 0.9994], ["C", 0.1716, 0.6665, 0.0133], ["C", 0.3311, 0.9987, 0.0138], ["C", 0.163, 0.164, 0.0136], ["C", 0.3349, 0.4971, 0.0122], ["C", 0.5009, 0.8381, 0.0114], ["C", 0.5001, 0.3279, 0.0121], ["C", 0.6661, 0.6656, 0.0113], ["C", 0.8323, 0.9989, 0.0126], ["C", 0.6721, 0.1698, 0.0145], ["C", 0.8402, 0.5037, 0.0131], ["C", 0.0023, 0.8332, 0.0118], ["C", 0.0012, 0.3312, 0.0132], ["Si", 0.1677, 0.6667, 0.0526], ["Si", 0.3326, 0.9996, 0.0529], ["Si", 0.1657, 0.1662, 0.0527], ["Si", 0.3336, 0.4994, 0.0521], ["Si", 0.5002, 0.8342, 0.0519], ["Si", 0.4997, 0.3324, 0.0522], ["Si", 0.6665, 0.6666, 0.0518], ["Si", 0.8331, 0.9997, 0.0522], ["Si", 0.6679, 0.1672, 0.0531], ["Si", 0.8348, 0.501, 0.0526], ["Si", 0.0004, 0.8333, 0.052], ["Si", 0.0001, 0.3327, 0.0525], ["C", 0.1667, 0.5, 0.0655], ["C", 0.3333, 0.8333, 0.0655], ["C", 0.1667, 1.0, 0.0655], ["C", 0.3333, 0.3333, 0.0655], ["C", 0.5, 0.6667, 0.0655], ["C", 0.5, 0.1667, 0.0655], ["C", 0.6667, 0.5, 0.0655], ["C", 0.8333, 0.8333, 0.0655], ["C", 0.6667, 1.0, 0.0655], ["C", 0.8333, 0.3333, 0.0655], ["C", 0.0, 0.6667, 0.0655], ["C", 0.0, 0.1667, 0.0655], ["Si", 0.1667, 0.5, 0.105], ["Si", 0.3333, 0.8333, 0.105], ["Si", 0.1667, 1.0, 0.105], ["Si", 0.3333, 0.3333, 0.105], ["Si", 0.5, 0.6667, 0.105], ["Si", 0.5, 0.1667, 0.105], ["Si", 0.6667, 0.5, 0.105], ["Si", 0.8333, 0.8333, 0.105], ["Si", 0.6667, 1.0, 0.105], ["Si", 0.8333, 0.3333, 0.105], ["Si", 0.0, 0.6667, 0.105], ["Si", 0.0, 0.1667, 0.105], ["C", 0.1667, 0.6667, 0.1182], ["C", 0.3333, 0.0, 0.1182], ["C", 0.1667, 0.1667, 0.1182], ["C", 0.3333, 0.5, 0.1182], ["C", 0.5, 0.8333, 0.1182], ["C", 0.5, 0.3333, 0.1182], ["C", 0.6667, 0.6667, 0.1182], ["C", 0.8333, 0.0, 0.1182], ["C", 0.6667, 0.1667, 0.1182], ["C", 0.8333, 0.5, 0.1182], ["C", 0.0, 0.8333, 0.1182], ["C", 0.0, 0.3333, 0.1182], ["Si", 0.1667, 0.6667, 0.1576], ["Si", 0.3333, 0.0, 0.1576], ["Si", 0.1667, 0.1667, 0.1576], ["Si", 0.3333, 0.5, 0.1576], ["Si", 0.5, 0.8333, 0.1576], ["Si", 0.5, 0.3333, 0.1576], ["Si", 0.6667, 0.6667, 0.1576], ["Si", 0.8333, 0.0, 0.1576], ["Si", 0.6667, 0.1667, 0.1576], ["Si", 0.8333, 0.5, 0.1576], ["Si", 0.0, 0.8333, 0.1576], ["Si", 0.0, 0.3333, 0.1576], ["C", 1.0, 0.5, 0.1706], ["C", 0.1667, 0.8333, 0.1706], ["C", 0.0, 0.0, 0.1706], ["C", 0.1667, 0.3333, 0.1706], ["C", 0.3333, 0.6667, 0.1706], ["C", 0.3333, 0.1667, 0.1706], ["C", 0.5, 0.5, 0.1706], ["C", 0.6667, 0.8333, 0.1706], ["C", 0.5, 1.0, 0.1706], ["C", 0.6667, 0.3333, 0.1706], ["C", 0.8333, 0.6667, 0.1706], ["C", 0.8333, 0.1667, 0.1706], ["Si", 1.0, 0.5, 0.2101], ["Si", 0.1667, 0.8333, 0.2101], ["Si", 0.0, 0.0, 0.2101], ["Si", 0.1667, 0.3333, 0.2101], ["Si", 0.3333, 0.6667, 0.2101], ["Si", 0.3333, 0.1667, 0.2101], ["Si", 0.5, 0.5, 0.2101], ["Si", 0.6667, 0.8333, 0.2101], ["Si", 0.5, 1.0, 0.2101], ["Si", 0.6667, 0.3333, 0.2101], ["Si", 0.8333, 0.6667, 0.2101], ["Si", 0.8333, 0.1667, 0.2101], ["C", 0.1667, 0.6667, 0.2232], ["C", 0.3333, 0.0, 0.2232], ["C", 0.1667, 0.1667, 0.2232], ["C", 0.3333, 0.5, 0.2232], ["C", 0.5, 0.8333, 0.2232], ["C", 0.5, 0.3333, 0.2232], ["C", 0.6667, 0.6667, 0.2232], ["C", 0.8333, 0.0, 0.2232], ["C", 0.6667, 0.1667, 0.2232], ["C", 0.8333, 0.5, 0.2232], ["C", 0.0, 0.8333, 0.2232], ["C", 0.0, 0.3333, 0.2232], ["H", 0.1667, 0.6667, 0.2456], ["H", 0.3333, 0.0, 0.2456], ["H", 0.1667, 0.1667, 0.2456], ["H", 0.3333, 0.5, 0.2456], ["H", 0.5, 0.8333, 0.2456], ["H", 0.5, 0.3333, 0.2456], ["H", 0.6667, 0.6667, 0.2456], ["H", 0.8333, 0.0, 0.2456], ["H", 0.6667, 0.1667, 0.2456], ["H", 0.8333, 0.5, 0.2456], ["H", 0.0, 0.8333, 0.2456], ["H", 0.0, 0.3333, 0.2456], ["O", 0.6978, 0.5639, 0.7166], ["Nd", 0.3933, 0.8953, 0.7748], ["Nd", 0.7511, 0.178, 0.7637], ["O", 0.6947, 0.3417, 0.9673], ["O", 0.2265, 0.6358, 0.7631], ["O", 0.6673, 0.815, 0.6042], ["Nd", 0.9337, 0.8822, 0.8702], ["O", 0.0159, 0.6524, 0.713], ["O", 0.761, 0.8799, 0.7204], ["Y", 0.8638, 0.4976, 0.9401], ["O", 0.9921, 0.4715, 0.9071], ["O", 0.5239, 0.5153, 0.6043], ["O", 0.6727, 0.35, 0.6053], ["O", 0.8963, 0.9319, 0.822], ["Nd", 0.1908, 0.4043, 0.7663], ["O", 0.1599, 0.3207, 0.9654], ["O", 0.2365, 0.2451, 0.8003], ["Y", 0.1737, 0.1764, 0.6356], ["Nd", 0.6633, 0.9363, 0.8248], ["O", 0.8585, 0.7542, 0.7695], ["Nd", 0.7891, 0.3987, 0.7061], ["O", 0.1753, 0.8852, 0.7841], ["Nd", 0.2151, 0.2871, 0.8517], ["O", 0.6185, 0.0981, 0.8048], ["O", 0.8405, 0.4198, 0.6583], ["O", 0.8465, 0.5997, 0.8572], ["O", 0.9822, 0.1752, 0.6577], ["O", 0.5463, 0.26, 0.6939], ["Nd", 0.6157, 0.6695, 0.7512], ["Y", 0.0083, 0.3885, 0.6369], ["O", 0.5918, 0.5074, 0.7906], ["O", 0.9931, 0.0004, 0.9649], ["O", 0.0005, 0.0099, 0.607], ["O", 0.2857, 0.7106, 0.9036], ["O", 0.5789, 0.4757, 0.6557], ["O", 0.1466, 0.8736, 0.8739], ["O", 0.4824, 0.5528, 0.9031], ["O", 0.3392, 0.6597, 0.965], ["O", 0.3403, 0.1773, 0.6075], ["O", 0.6323, 0.6944, 0.8506], ["Nd", 0.8952, 0.7885, 0.701], ["Nd", 0.3852, 0.0337, 0.8671], ["O", 0.184, 0.8298, 0.9652], ["Nd", 0.3323, 0.0634, 0.7102], ["O", 0.7765, 0.1665, 0.7135], ["Nd", 0.4463, 0.8728, 0.9379], ["Nd", 0.7969, 0.5831, 0.6305], ["O", 0.9778, 0.1804, 0.7619], ["O", 0.59, 0.833, 0.7823], ["Y", 0.4426, 0.2909, 0.7792], ["Y", 0.4541, 0.7035, 0.8764], ["O", 0.0269, 0.5011, 0.9665], ["Nd", 0.5321, 0.2125, 0.6429], ["Nd", 0.5955, 0.9259, 0.6993], ["O", 0.6631, 0.8383, 0.9636], ["Nd", 0.2339, 0.6322, 0.7039], ["O", 0.4436, 0.8684, 0.8485], ["Nd", 0.1367, 0.9569, 0.9349], ["Nd", 0.8477, 0.0388, 0.9309], ["O", 0.8676, 0.8254, 0.9155], ["Nd", 0.7744, 0.6655, 0.8156], ["Y", 0.3094, 0.8243, 0.6332], ["Nd", 0.0374, 0.0032, 0.7783], ["O", 0.3461, 0.6781, 0.605], ["O", 0.2081, 0.5976, 0.656], ["O", 0.8506, 0.4132, 0.758], ["O", 0.3594, 0.9847, 0.6662], ["O", 0.3933, 0.069, 0.9137], ["O", 0.4295, 0.2838, 0.8592], ["O", 0.8338, 0.6601, 0.9642], ["Nd", 0.0892, 0.6181, 0.8709], ["O", 0.9868, 0.5159, 0.6048], ["O", 0.4784, 0.1375, 0.7556], ["Y", 0.4703, 0.4279, 0.6969], ["O", 0.0536, 0.1228, 0.8859], ["O", 0.5016, 0.4764, 0.9642], ["O", 0.2696, 0.2292, 0.6779], ["O", 0.8394, 0.8022, 0.6554], ["Y", 0.6512, 0.6583, 0.9371], ["Y", 0.5001, 0.2589, 0.9435], ["O", 0.3913, 0.3936, 0.7452], ["O", 0.8286, 0.1647, 0.9654], ["O", 0.4887, 0.0061, 0.6072], ["O", 0.6646, 0.4475, 0.9164], ["O", 0.1552, 0.8318, 0.6061], ["O", 0.0891, 0.0042, 0.7258], ["O", 0.1308, 0.3993, 0.7196], ["O", 0.8408, 0.1765, 0.6074], ["O", 0.4609, 0.6376, 0.6963], ["Nd", 0.0153, 0.6548, 0.761], ["O", 0.1679, 0.3424, 0.608], ["Y", 0.8054, 0.9792, 0.6338], ["Y", 0.6089, 0.4882, 0.8756], ["Nd", 0.0075, 0.1645, 0.708], ["O", 0.5071, 0.0554, 0.9678], ["O", 0.2351, 0.5045, 0.8579], ["O", 0.388, 0.8751, 0.7247], ["Nd", 0.4826, 0.6344, 0.6399], ["Nd", 0.192, 0.4797, 0.933], ["O", 0.622, 0.8899, 0.9058], ["O", 0.3013, 0.1467, 0.9663], ["O", 0.5848, 0.8837, 0.6535]]}, "structure_after_r2scan": {"lattice_angstrom": [[9.228, 5.328, 0.0], [-9.228, 5.328, 0.0], [0.0, 0.0, 47.94]], "sites_fractional": [["Si", 0.0, 0.5044, 0.5722], ["Si", 0.1666, 0.8332, 0.573], ["Si", 0.9965, 0.0012, 0.5725], ["Si", 0.1673, 0.3365, 0.5734], ["Si", 0.3354, 0.6675, 0.5711], ["Si", 0.333, 0.1668, 0.5729], ["Si", 0.5029, 0.4986, 0.571], ["Si", 0.664, 0.831, 0.5708], ["Si", 0.4979, 0.0011, 0.5737], ["Si", 0.6619, 0.3305, 0.5727], ["Si", 0.8322, 0.6688, 0.5622], ["Si", 0.8329, 0.1682, 0.5739], ["C", 0.1668, 0.6678, 0.5587], ["C", 0.3316, 0.0003, 0.5593], ["C", 0.1654, 0.1677, 0.5599], ["C", 0.3344, 0.4994, 0.5589], ["C", 0.5001, 0.8359, 0.5586], ["C", 0.4983, 0.3308, 0.5584], ["C", 0.6651, 0.6668, 0.5565], ["C", 0.8315, 0.0009, 0.5591], ["C", 0.6663, 0.1668, 0.5598], ["C", 0.8306, 0.4993, 0.5586], ["C", 0.001, 0.8362, 0.5588], ["C", 0.9998, 0.3357, 0.5599], ["Si", 0.1674, 0.6669, 0.5195], ["Si", 0.3336, 1.0, 0.5199], ["Si", 0.1665, 0.1674, 0.52], ["Si", 0.3328, 0.4989, 0.5195], ["Si", 0.5001, 0.8348, 0.5194], ["Si", 0.4988, 0.3316, 0.5193], ["Si", 0.6656, 0.6666, 0.5175], ["Si", 0.8329, 0.0011, 0.5196], ["Si", 0.6659, 0.1659, 0.5201], ["Si", 0.8324, 0.4988, 0.5183], ["Si", 0.0013, 0.8349, 0.5184], ["Si", 0.0005, 0.3337, 0.52], ["C", 0.1667, 0.5, 0.5061], ["C", 0.3333, 0.8333, 0.5061], ["C", 0.1667, 1.0, 0.5061], ["C", 0.3333, 0.3333, 0.5061], ["C", 0.5, 0.6667, 0.5061], ["C", 0.5, 0.1667, 0.5061], ["C", 0.6667, 0.5, 0.5061], ["C", 0.8333, 0.8333, 0.5061], ["C", 0.6667, 1.0, 0.5061], ["C", 0.8333, 0.3333, 0.5061], ["C", 0.0, 0.6667, 0.5061], ["C", 0.0, 0.1667, 0.5061], ["Si", 0.1667, 0.5, 0.4666], ["Si", 0.3333, 0.8333, 0.4666], ["Si", 0.1667, 1.0, 0.4666], ["Si", 0.3333, 0.3333, 0.4666], ["Si", 0.5, 0.6667, 0.4666], ["Si", 0.5, 0.1667, 0.4666], ["Si", 0.6667, 0.5, 0.4666], ["Si", 0.8333, 0.8333, 0.4666], ["Si", 0.6667, 1.0, 0.4666], ["Si", 0.8333, 0.3333, 0.4666], ["Si", 0.0, 0.6667, 0.4666], ["Si", 0.0, 0.1667, 0.4666], ["C", 0.1667, 0.6667, 0.4534], ["C", 0.3333, 0.0, 0.4534], ["C", 0.1667, 0.1667, 0.4534], ["C", 0.3333, 0.5, 0.4534], ["C", 0.5, 0.8333, 0.4534], ["C", 0.5, 0.3333, 0.4534], ["C", 0.6667, 0.6667, 0.4534], ["C", 0.8333, 0.0, 0.4534], ["C", 0.6667, 0.1667, 0.4534], ["C", 0.8333, 0.5, 0.4534], ["C", 0.0, 0.8333, 0.4534], ["C", 0.0, 0.3333, 0.4534], ["Si", 0.1667, 0.6667, 0.4141], ["Si", 0.3333, 0.0, 0.4141], ["Si", 0.1667, 0.1667, 0.4141], ["Si", 0.3333, 0.5, 0.4141], ["Si", 0.5, 0.8333, 0.4141], ["Si", 0.5, 0.3333, 0.4141], ["Si", 0.6667, 0.6667, 0.4141], ["Si", 0.8333, 0.0, 0.4141], ["Si", 0.6667, 0.1667, 0.4141], ["Si", 0.8333, 0.5, 0.4141], ["Si", 0.0, 0.8333, 0.4141], ["Si", 0.0, 0.3333, 0.4141], ["C", 1.0, 0.5, 0.4011], ["C", 0.1667, 0.8333, 0.4011], ["C", 0.0, 0.0, 0.4011], ["C", 0.1667, 0.3333, 0.4011], ["C", 0.3333, 0.6667, 0.4011], ["C", 0.3333, 0.1667, 0.4011], ["C", 0.5, 0.5, 0.4011], ["C", 0.6667, 0.8333, 0.4011], ["C", 0.5, 1.0, 0.4011], ["C", 0.6667, 0.3333, 0.4011], ["C", 0.8333, 0.6667, 0.4011], ["C", 0.8333, 0.1667, 0.4011], ["Si", 1.0, 0.5, 0.3615], ["Si", 0.1667, 0.8333, 0.3615], ["Si", 0.0, 0.0, 0.3615], ["Si", 0.1667, 0.3333, 0.3615], ["Si", 0.3333, 0.6667, 0.3615], ["Si", 0.3333, 0.1667, 0.3615], ["Si", 0.5, 0.5, 0.3615], ["Si", 0.6667, 0.8333, 0.3615], ["Si", 0.5, 1.0, 0.3615], ["Si", 0.6667, 0.3333, 0.3615], ["Si", 0.8333, 0.6667, 0.3615], ["Si", 0.8333, 0.1667, 0.3615], ["C", 0.1667, 0.6667, 0.3484], ["C", 0.3333, 0.0, 0.3484], ["C", 0.1667, 0.1667, 0.3484], ["C", 0.3333, 0.5, 0.3484], ["C", 0.5, 0.8333, 0.3484], ["C", 0.5, 0.3333, 0.3484], ["C", 0.6667, 0.6667, 0.3484], ["C", 0.8333, 0.0, 0.3484], ["C", 0.6667, 0.1667, 0.3484], ["C", 0.8333, 0.5, 0.3484], ["C", 0.0, 0.8333, 0.3484], ["C", 0.0, 0.3333, 0.3484], ["H", 0.1667, 0.6667, 0.3261], ["H", 0.3333, 0.0, 0.3261], ["H", 0.1667, 0.1667, 0.3261], ["H", 0.3333, 0.5, 0.3261], ["H", 0.5, 0.8333, 0.3261], ["H", 0.5, 0.3333, 0.3261], ["H", 0.6667, 0.6667, 0.3261], ["H", 0.8333, 0.0, 0.3261], ["H", 0.6667, 0.1667, 0.3261], ["H", 0.8333, 0.5, 0.3261], ["H", 0.0, 0.8333, 0.3261], ["H", 0.0, 0.3333, 0.3261], ["Si", 0.0053, 0.4985, 0.0011], ["Si", 0.1689, 0.8296, 0.9994], ["Si", 0.9978, 0.9991, 0.9999], ["Si", 0.1651, 0.3286, 0.9993], ["Si", 0.3345, 0.6638, 0.9998], ["Si", 0.3239, 0.1594, 0.0005], ["Si", 0.4982, 0.4929, 0.9988], ["Si", 0.6656, 0.8321, 0.0], ["Si", 0.5027, 0.0106, 0.0003], ["Si", 0.6726, 0.3334, 0.0014], ["Si", 0.8325, 0.6662, 0.9987], ["Si", 0.834, 0.1674, 0.9995], ["C", 0.1697, 0.6659, 0.0133], ["C", 0.3309, 0.9977, 0.0134], ["C", 0.1631, 0.1639, 0.0136], ["C", 0.3341, 0.4971, 0.0124], ["C", 0.4998, 0.8361, 0.0118], ["C", 0.4986, 0.3275, 0.0123], ["C", 0.6647, 0.6636, 0.0122], ["C", 0.8319, 0.9984, 0.0128], ["C", 0.6703, 0.1682, 0.0142], ["C", 0.8374, 0.5026, 0.0129], ["C", 0.0008, 0.8319, 0.0118], ["C", 0.0008, 0.3312, 0.0134], ["Si", 0.1674, 0.6667, 0.0525], ["Si", 0.3325, 0.9993, 0.0525], ["Si", 0.1657, 0.1661, 0.0526], ["Si", 0.3334, 0.4994, 0.052], ["Si", 0.4998, 0.834, 0.052], ["Si", 0.4993, 0.3319, 0.0522], ["Si", 0.6662, 0.6659, 0.052], ["Si", 0.8332, 0.9999, 0.0523], ["Si", 0.6675, 0.1668, 0.0529], ["Si", 0.8343, 0.5008, 0.0525], ["Si", 0.0001, 0.833, 0.0519], ["Si", 1.0, 0.3326, 0.0524], ["C", 0.1667, 0.5, 0.0655], ["C", 0.3333, 0.8333, 0.0655], ["C", 0.1667, 1.0, 0.0655], ["C", 0.3333, 0.3333, 0.0655], ["C", 0.5, 0.6667, 0.0655], ["C", 0.5, 0.1667, 0.0655], ["C", 0.6667, 0.5, 0.0655], ["C", 0.8333, 0.8333, 0.0655], ["C", 0.6667, 1.0, 0.0655], ["C", 0.8333, 0.3333, 0.0655], ["C", 0.0, 0.6667, 0.0655], ["C", 0.0, 0.1667, 0.0655], ["Si", 0.1667, 0.5, 0.105], ["Si", 0.3333, 0.8333, 0.105], ["Si", 0.1667, 1.0, 0.105], ["Si", 0.3333, 0.3333, 0.105], ["Si", 0.5, 0.6667, 0.105], ["Si", 0.5, 0.1667, 0.105], ["Si", 0.6667, 0.5, 0.105], ["Si", 0.8333, 0.8333, 0.105], ["Si", 0.6667, 1.0, 0.105], ["Si", 0.8333, 0.3333, 0.105], ["Si", 0.0, 0.6667, 0.105], ["Si", 0.0, 0.1667, 0.105], ["C", 0.1667, 0.6667, 0.1182], ["C", 0.3333, 0.0, 0.1182], ["C", 0.1667, 0.1667, 0.1182], ["C", 0.3333, 0.5, 0.1182], ["C", 0.5, 0.8333, 0.1182], ["C", 0.5, 0.3333, 0.1182], ["C", 0.6667, 0.6667, 0.1182], ["C", 0.8333, 0.0, 0.1182], ["C", 0.6667, 0.1667, 0.1182], ["C", 0.8333, 0.5, 0.1182], ["C", 0.0, 0.8333, 0.1182], ["C", 0.0, 0.3333, 0.1182], ["Si", 0.1667, 0.6667, 0.1576], ["Si", 0.3333, 0.0, 0.1576], ["Si", 0.1667, 0.1667, 0.1576], ["Si", 0.3333, 0.5, 0.1576], ["Si", 0.5, 0.8333, 0.1576], ["Si", 0.5, 0.3333, 0.1576], ["Si", 0.6667, 0.6667, 0.1576], ["Si", 0.8333, 0.0, 0.1576], ["Si", 0.6667, 0.1667, 0.1576], ["Si", 0.8333, 0.5, 0.1576], ["Si", 0.0, 0.8333, 0.1576], ["Si", 0.0, 0.3333, 0.1576], ["C", 1.0, 0.5, 0.1706], ["C", 0.1667, 0.8333, 0.1706], ["C", 0.0, 0.0, 0.1706], ["C", 0.1667, 0.3333, 0.1706], ["C", 0.3333, 0.6667, 0.1706], ["C", 0.3333, 0.1667, 0.1706], ["C", 0.5, 0.5, 0.1706], ["C", 0.6667, 0.8333, 0.1706], ["C", 0.5, 1.0, 0.1706], ["C", 0.6667, 0.3333, 0.1706], ["C", 0.8333, 0.6667, 0.1706], ["C", 0.8333, 0.1667, 0.1706], ["Si", 1.0, 0.5, 0.2101], ["Si", 0.1667, 0.8333, 0.2101], ["Si", 0.0, 0.0, 0.2101], ["Si", 0.1667, 0.3333, 0.2101], ["Si", 0.3333, 0.6667, 0.2101], ["Si", 0.3333, 0.1667, 0.2101], ["Si", 0.5, 0.5, 0.2101], ["Si", 0.6667, 0.8333, 0.2101], ["Si", 0.5, 1.0, 0.2101], ["Si", 0.6667, 0.3333, 0.2101], ["Si", 0.8333, 0.6667, 0.2101], ["Si", 0.8333, 0.1667, 0.2101], ["C", 0.1667, 0.6667, 0.2232], ["C", 0.3333, 0.0, 0.2232], ["C", 0.1667, 0.1667, 0.2232], ["C", 0.3333, 0.5, 0.2232], ["C", 0.5, 0.8333, 0.2232], ["C", 0.5, 0.3333, 0.2232], ["C", 0.6667, 0.6667, 0.2232], ["C", 0.8333, 0.0, 0.2232], ["C", 0.6667, 0.1667, 0.2232], ["C", 0.8333, 0.5, 0.2232], ["C", 0.0, 0.8333, 0.2232], ["C", 0.0, 0.3333, 0.2232], ["H", 0.1667, 0.6667, 0.2456], ["H", 0.3333, 0.0, 0.2456], ["H", 0.1667, 0.1667, 0.2456], ["H", 0.3333, 0.5, 0.2456], ["H", 0.5, 0.8333, 0.2456], ["H", 0.5, 0.3333, 0.2456], ["H", 0.6667, 0.6667, 0.2456], ["H", 0.8333, 0.0, 0.2456], ["H", 0.6667, 0.1667, 0.2456], ["H", 0.8333, 0.5, 0.2456], ["H", 0.0, 0.8333, 0.2456], ["H", 0.0, 0.3333, 0.2456], ["O", 0.6897, 0.5455, 0.7152], ["Nd", 0.3721, 0.8682, 0.7709], ["Nd", 0.7367, 0.1599, 0.7611], ["O", 0.6884, 0.3392, 0.9672], ["O", 0.1978, 0.6024, 0.7614], ["O", 0.6612, 0.8065, 0.6041], ["Nd", 0.9474, 0.8753, 0.8666], ["O", 0.0044, 0.6339, 0.7121], ["O", 0.7539, 0.8677, 0.7193], ["Y", 0.8558, 0.5, 0.9404], ["O", 0.9774, 0.4595, 0.908], ["O", 0.5329, 0.5124, 0.6039], ["O", 0.6651, 0.3392, 0.6064], ["O", 0.8703, 0.9033, 0.8192], ["Nd", 0.176, 0.3774, 0.762], ["O", 0.1623, 0.3211, 0.9656], ["O", 0.2243, 0.2252, 0.7972], ["Y", 0.161, 0.1623, 0.6341], ["Nd", 0.6358, 0.8954, 0.8206], ["O", 0.8441, 0.735, 0.768], ["Nd", 0.776, 0.3814, 0.7055], ["O", 0.1562, 0.8599, 0.7814], ["Nd", 0.2426, 0.2971, 0.8454], ["O", 0.5888, 0.0509, 0.7984], ["O", 0.8424, 0.4196, 0.6591], ["O", 0.8423, 0.5903, 0.8539], ["O", 0.9754, 0.1597, 0.6587], ["O", 0.5383, 0.2494, 0.6947], ["Nd", 0.5987, 0.6435, 0.7494], ["Y", 0.0029, 0.3768, 0.6369], ["O", 0.5763, 0.4849, 0.7885], ["O", 0.991, 0.9972, 0.9654], ["O", 0.9903, 0.9964, 0.6066], ["O", 0.2706, 0.6909, 0.9037], ["O", 0.5742, 0.4702, 0.6557], ["O", 0.1406, 0.8429, 0.8699], ["O", 0.4697, 0.5264, 0.9003], ["O", 0.3346, 0.6602, 0.9651], ["O", 0.334, 0.1719, 0.6073], ["O", 0.6104, 0.6685, 0.8484], ["Nd", 0.8824, 0.7678, 0.7005], ["Nd", 0.3713, 0.0231, 0.8668], ["O", 0.1778, 0.8263, 0.9646], ["Nd", 0.3236, 0.0452, 0.7087], ["O", 0.7489, 0.1395, 0.7129], ["Nd", 0.4226, 0.8595, 0.9368], ["Nd", 0.7875, 0.5626, 0.631], ["O", 0.9567, 0.1553, 0.761], ["O", 0.5394, 0.7741, 0.781], ["Y", 0.4312, 0.2698, 0.7765], ["Y", 0.4414, 0.6856, 0.8767], ["O", 0.019, 0.5011, 0.9669], ["Nd", 0.5039, 0.205, 0.6436], ["Nd", 0.5722, 0.8942, 0.699], ["O", 0.6625, 0.8287, 0.9654], ["Nd", 0.2165, 0.6057, 0.7039], ["O", 0.4751, 0.8874, 0.8543], ["Nd", 0.1316, 0.9564, 0.9355], ["Nd", 0.8202, 0.0048, 0.9356], ["O", 0.889, 0.8425, 0.9131], ["Nd", 0.7563, 0.6466, 0.8138], ["Y", 0.3145, 0.8184, 0.6331], ["Nd", 0.0192, 0.9761, 0.7764], ["O", 0.3433, 0.6696, 0.6048], ["O", 0.2178, 0.5814, 0.6562], ["O", 0.8271, 0.3923, 0.7568], ["O", 0.3731, 0.9728, 0.6668], ["O", 0.381, 0.0531, 0.9138], ["O", 0.4435, 0.2729, 0.8552], ["O", 0.8258, 0.6611, 0.9641], ["Nd", 0.0783, 0.5959, 0.8707], ["O", 0.9829, 0.511, 0.6058], ["O", 0.4557, 0.1094, 0.7525], ["Y", 0.4628, 0.4126, 0.6962], ["O", 0.1016, 0.1124, 0.8723], ["O", 0.5005, 0.4776, 0.9645], ["O", 0.2936, 0.2107, 0.6709], ["O", 0.8426, 0.7876, 0.6548], ["Y", 0.6311, 0.646, 0.9351], ["Y", 0.4966, 0.2499, 0.9426], ["O", 0.3805, 0.3744, 0.7433], ["O", 0.8309, 0.1657, 0.9656], ["O", 0.4868, 0.0012, 0.6077], ["O", 0.6604, 0.4436, 0.9158], ["O", 0.158, 0.8288, 0.6066], ["O", 0.0768, 0.9887, 0.7228], ["O", 0.1125, 0.3686, 0.7166], ["O", 0.8412, 0.1682, 0.608], ["O", 0.4524, 0.6257, 0.7038], ["Nd", 0.9964, 0.632, 0.7588], ["O", 0.1667, 0.339, 0.6082], ["Y", 0.7981, 0.9624, 0.6342], ["Y", 0.61, 0.4767, 0.8737], ["Nd", 0.9678, 0.1292, 0.7084], ["O", 0.507, 0.0452, 0.9668], ["O", 0.2275, 0.5037, 0.8554], ["O", 0.3628, 0.848, 0.7226], ["Nd", 0.4713, 0.6176, 0.6377], ["Nd", 0.1713, 0.4788, 0.9353], ["O", 0.5984, 0.8349, 0.9124], ["O", 0.3018, 0.1453, 0.9661], ["O", 0.5757, 0.8538, 0.6539]]}, "definitions": "The barrier for holes is the channel's valence edge less the insulator's, and that for electrons is the insulator's conduction edge less the channel's. By our own rule, the glass's valence edge passes over one filled level for every 20 anions, which in oxides usually puts it 0.2 to 0.7 eV under the highest, and with nitrogen can put it further. Its conduction edge passes over up to as many empty levels that are spread over fewer than ten atoms.", "notes_on_the_results": {"caveats": ["Half or more of this design's stacks partly crystallised, so its mean barriers aren't those of a wholly amorphous insulator."]}, "run_times": ["r²SCAN and HSE06 on the channel's crystal in our DFT code (8 atoms): 8 s on 16 vCPUs (Intel Xeon).", "melt, quench and vibrations of the glass with PET-MAD, 6 runs (100 atoms): 1,674 to 1,857 s each on 4 vCPUs (AMD EPYC).", "r²SCAN relaxation of the glass in our DFT code, 6 runs (100 atoms): 216 to 1,035 s each on 16 vCPUs (Intel Xeon).", "levels of the glass in our DFT code, once with HSE06 and twice with dielectric-dependent PBE0, 6 runs (100 atoms): 353 to 1,358 s each on 16 vCPUs (Intel Xeon).", "melt and quench of the insulator on the channel with PET-MAD, 10 runs (270 atoms): 1,074 to 1,555 s each on 16 vCPUs (AMD EPYC).", "r²SCAN relaxation of the stack in our DFT code, 10 runs (366 atoms): 333 to 855 s each on 16 vCPUs (Intel Xeon)."]}